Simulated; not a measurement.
{"formula": "Y8SiAs4S3", "space_group": "R-3m", "property": "optical response and colour of a metal", "method": {"name": "r²SCAN", "program": "dft", "known_error": "In our tests on 21 metals, its reflectance near 633 nm missed the measured one by 4 percentage points in the median, but by 19 to 28 in copper, TiN and AuAl₂, and in an earlier test by 38 in VN."}, "notes": ["The spectrum is that of independent particles, without local fields or spin–orbit coupling. The free electrons' damping isn't calculated, but taken as 0.1 eV. The transitions between bands are smeared by 0.1 eV, and their lifetimes, which would smooth peaks and dips, are left out.", "A reflectance is a flat surface's at normal incidence, and the colour is that of its mirror reflection in daylight. They and ε are means over polarisations. The film is free-standing and has that mean ε, and the sunlight is AM1.5G. The sphere is far smaller than the wavelength, and a value for a range is a mean over photon energy.", "The lowest plasmon is taken as the first energy at which ε₁ rises through zero with an ε₂ under 2, or under 5 if that zero is sharp. The strongest peak of energy loss can lie far higher. Over 8 eV ε₁ often grazes zero, so the plasmon can be many eV wide, and another zero could have counted. Its energy hasn't been tested against measurement."], "structure": {"cell": {"a": 8.109, "c": 19.811}, "sites": [["Y", "6c", 0, 0, 0.249], ["Y", "18h", 0.1651, 0.8349, 0.0826], ["Si", "3a", 0, 0, 0], ["As", "3b", 0, 0, 0.5], ["As", "9d", 0.5, 0, 0.5], ["S", "9e", 0.5, 0, 0]], "relaxed_in": "r²SCAN", "starting_structure": "a calculated one from the Alexandria database"}, "values": {"unscreened_plasma_energy_of_free_electrons_eV": 3.7, "polarisation_of_plasmon_and_onset": "none, as they are those of the mean ε", "lowest_plasmon_eV": 16.55, "interband_onset_eV": null, "reflectance_percent": {"450 nm": 31, "550 nm": 27, "633 nm": 29, "650 nm": 29}, "permittivity_at_633_nm": {"ε1": 5.3, "ε2": 6.5}, "interband_ε2": {"0.5 eV": 6.2, "0.75 eV": 2.2, "1 eV": 2.0, "1.25 eV": 5.1, "1.5 eV": 6.8, "2 eV": 6.2, "3 eV": 8.3, "5 eV": 8.2}, "colour_CIELAB": {"L*": 60, "a*": 3, "b*": -5, "C*": 6}, "sunlight_absorbed_by_an_opaque_piece_percent": 64, "daylight_through_a_10_nm_film_percent": 54, "width_of_hyperbolic_range_eV": 0.0, "absorption_of_a_small_sphere_in_water_um2_per_um3": {"400 to 700 nm": 13, "700 to 1350 nm": 12}, "mean_interband_ε2_from_800_to_2500_nm": 3.9}, "ground_state": {"method": "r²SCAN", "program": "dft", "energy_above_hull_meV_per_atom": 11, "magnetic_order": "none"}, "notes_on_the_results": {"notes": ["The mean ε₁ first rises through zero at 1.05 eV, but with an ε₂ of 3.7 that is too damped to count as a plasmon. With such a loss a zero counts only if its width is under a fifth of its energy, and this one's width is 0.24 eV, which depends on the assumed damping. The lowest zero that is sharp, or has little loss, is the plasmon at 16.55 eV.", "Up to 8 eV, the mean ε₂ of the transitions between bands has a local peak of 8.7 at 4.7 eV. It is already over 1 at 0.3 eV, the lowest energy that is looked at, so no onset is given. A clear window, in which it stays under 1 just above the plasmon, is looked for only where the plasmon lies under 5 eV.", "Between 0.5 and 5 eV, a small sphere of it in water absorbs with its most prominent peak at 0.96 eV, where its cross-section for each volume is 31 μm² per μm³ and ε is −3.7 + 3.1i for the polarisation that absorbs most. By 5 eV that cross-section has risen further, to 41. The sphere's plasmon needs ε₁ near −3.5 and a small ε₂.", "From 6.86 eV to 7.31 eV, ε₁ is negative for one polarisation and positive for another. But to count as hyperbolic it has to be larger in size than ε₂ in both, and no such range is 0.05 eV wide. Within that stretch it comes nearest at 7.00 eV, where ε is −0.63 + 7.0i across c and 0.49 + 6.0i along c."]}, "run_times": {"this_property": ["r²SCAN single point with independent-particle optics (16 atoms, 196 k-points, 98-point k-mesh for the optics, 232 bands, k·p interpolation between the k-points): 2.5 min on 4 vCPUs (AMD EPYC)."]}}